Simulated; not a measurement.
{"series": "Ag in silicides, on a non-metal's site", "what_changes": "the host", "about": "These values are gathered from the members' own records, and the series may have further members that aren't given here. A pair of members is compared in the methods that have both. The methods disagree on it if two put it in opposite orders, each by more than any stated margin, and it's otherwise too close to tell if one is within that margin. Signs are counted likewise. A percentage is null where the mean size is within the margin. Agreement between methods doesn't show that they're right.", "quantities": [{"quantity": "the solution energy from the guest's element, with the replaced atom going to its own pure element, in eV", "methods_and_checks": [{"for": ["C49 TiSi₂ (Si site)", "TiSi (Si site)", "TiSi₂ (Si site)", "Ti₅Si₃ (Si site)", "CoSi₂ (Si site)", "NiSi (Si site)", "NiSi₂ (Si site)", "Ni₂Si (Si site)", "Ni₃Si (Si site)", "NbSi₂ (Si site)", "MoSi₂ (Si site)", "Mo₃Si (Si site)", "CsCl-type RuSi (Si site)", "RhSi (Si site)", "Pd₂Si (Si site)", "TaSi₂ (Si site)", "WSi₂ (Si site)", "IrSi (Si site)"], "about": "Calculated in the DFT code at 0 K, at r²SCAN's structures, which began from a learned potential's search. The other methods are single points. These solution energies haven't been checked against measurements."}, {"for": ["VSi₂ (Si site)", "CoSi (Si site)"], "about": "The other methods are single points. These solution energies haven't been checked against measurements."}], "members": [{"member": "C49 TiSi₂ (Si site)", "r²SCAN": 0.85, "PBEsol": 0.9, "RPBE": 0.81, "optB86b-vdW": 0.79}, {"member": "TiSi (Si site)", "r²SCAN": 2.58, "PBEsol": 2.54, "RPBE": 2.39, "optB86b-vdW": 2.42}, {"member": "TiSi₂ (Si site)", "r²SCAN": 2.4, "PBEsol": 2.46, "RPBE": 2.24, "optB86b-vdW": 2.23}, {"member": "Ti₅Si₃ (Si site)", "r²SCAN": 3.01, "PBEsol": 2.94, "RPBE": 2.84, "optB86b-vdW": 2.82}, {"member": "VSi₂ (Si site)"}, {"member": "CoSi (Si site)"}, {"member": "CoSi₂ (Si site)", "r²SCAN": 2.79, "PBEsol": 2.7, "RPBE": 2.5, "optB86b-vdW": 2.47}, {"member": "NiSi (Si site)", "r²SCAN": 1.82, "PBEsol": 1.98, "RPBE": 1.67, "optB86b-vdW": 1.68}, {"member": "NiSi₂ (Si site)", "r²SCAN": 0.25, "PBEsol": 0.4, "RPBE": 0.52, "optB86b-vdW": 0.37}, {"member": "Ni₂Si (Si site)", "r²SCAN": 2.56, "PBEsol": 2.59, "RPBE": 2.29, "optB86b-vdW": 2.29}, {"member": "Ni₃Si (Si site)", "r²SCAN": 3.42, "PBEsol": 3.6, "RPBE": 3.17, "optB86b-vdW": 3.24}, {"member": "NbSi₂ (Si site)", "r²SCAN": 2.25, "PBEsol": 2.23, "RPBE": 2.14, "optB86b-vdW": 2.05}, {"member": "MoSi₂ (Si site)", "note": "Its own record lists a doubt.", "r²SCAN": 3.01, "PBEsol": 2.87, "RPBE": 2.78, "optB86b-vdW": 2.68}, {"member": "Mo₃Si (Si site)", "r²SCAN": 2.81, "PBEsol": 2.72, "RPBE": 2.69, "optB86b-vdW": 2.55}, {"member": "CsCl-type RuSi (Si site)", "note": "Its own record lists a doubt.", "r²SCAN": 2.2, "PBEsol": 2.4, "RPBE": 2.27, "optB86b-vdW": 2.13}, {"member": "RhSi (Si site)", "r²SCAN": 3.48, "PBEsol": 3.48, "RPBE": 3.28, "optB86b-vdW": 3.27}, {"member": "Pd₂Si (Si site)", "r²SCAN": 1.84, "PBEsol": 2.32, "RPBE": 1.77, "optB86b-vdW": 1.96}, {"member": "TaSi₂ (Si site)", "r²SCAN": 2.02, "PBEsol": 1.97, "RPBE": 1.87, "optB86b-vdW": 1.8}, {"member": "WSi₂ (Si site)", "note": "Its own record lists a doubt.", "r²SCAN": 2.84, "PBEsol": 2.7, "RPBE": 2.61, "optB86b-vdW": 2.52}, {"member": "IrSi (Si site)", "r²SCAN": 3.61, "PBEsol": 3.49, "RPBE": 3.42, "optB86b-vdW": 3.37}]}, {"quantity": "the migration barrier of the guest and a vacancy as a pair, along the easiest direction, in eV", "methods_and_checks": [{"for": ["C49 TiSi₂ (Si site)", "TiSi (Si site)", "TiSi₂ (Si site)", "CoSi₂ (Si site)", "NiSi (Si site)", "NiSi₂ (Si site)", "NbSi₂ (Si site)", "MoSi₂ (Si site)", "CsCl-type RuSi (Si site)", "RhSi (Si site)", "TaSi₂ (Si site)", "WSi₂ (Si site)", "IrSi (Si site)"], "about": "Calculated in the DFT code at 0 K, at r²SCAN's structures, which began from a learned potential's search. The other methods are single points. In compounds, activation energies were on average 51% off the measured ones, and 9 of 10 were too high. That misses our mark for the values."}, {"for": ["VSi₂ (Si site)", "CoSi (Si site)"], "about": "The other methods are single points. In compounds, activation energies were on average 51% off the measured ones, and 9 of 10 were too high. That misses our mark for the values."}], "members": [{"member": "C49 TiSi₂ (Si site)", "r²SCAN": 0.84, "PBEsol": 0.72, "RPBE": 0.69, "optB86b-vdW": 0.65}, {"member": "TiSi (Si site)", "note": "A host atom's hop limits the path, and atoms can take wrong sites well under its top. Cycles with two host atoms on wrong sites weren't tried, so the barrier is an upper bound. Its own record lists a doubt.", "r²SCAN": 3.05, "PBEsol": 2.89, "RPBE": 2.79, "optB86b-vdW": 2.84}, {"member": "TiSi₂ (Si site)", "r²SCAN": 1.03, "PBEsol": 1.13, "RPBE": 1.03, "optB86b-vdW": 0.98}, {"member": "VSi₂ (Si site)"}, {"member": "CoSi (Si site)"}, {"member": "CoSi₂ (Si site)", "note": "A host atom's hop limits the path, and atoms can take wrong sites well under its top. Cycles with two host atoms on wrong sites weren't tried, so the barrier is an upper bound. Its own record lists a doubt.", "r²SCAN": 1.77, "PBEsol": 1.5, "RPBE": 1.49, "optB86b-vdW": 1.44}, {"member": "NiSi (Si site)", "note": "A host atom's hop limits the path, and atoms can take wrong sites well under its top. Cycles with two host atoms on wrong sites weren't tried, so the barrier is an upper bound. Its own record lists a doubt.", "r²SCAN": 1.36, "PBEsol": 1.37, "RPBE": 1.25, "optB86b-vdW": 1.35}, {"member": "NiSi₂ (Si site)", "note": "A host atom's hop limits the path, and atoms can take wrong sites well under its top. Cycles with two host atoms on wrong sites weren't tried, so the barrier is an upper bound. Its own record lists a doubt.", "r²SCAN": 1.32, "PBEsol": 1.21, "RPBE": 1.12, "optB86b-vdW": 1.11}, {"member": "NbSi₂ (Si site)", "r²SCAN": 1.01, "PBEsol": 0.91, "RPBE": 0.89, "optB86b-vdW": 0.85}, {"member": "MoSi₂ (Si site)", "note": "Its own record lists a doubt.", "r²SCAN": 0.74, "PBEsol": 0.64, "RPBE": 0.65, "optB86b-vdW": 0.6}, {"member": "CsCl-type RuSi (Si site)", "note": "Its own record lists a doubt.", "r²SCAN": 2.4, "PBEsol": 2.45, "RPBE": 2.11, "optB86b-vdW": 2.2}, {"member": "RhSi (Si site)", "r²SCAN": 0.91, "PBEsol": 0.84, "RPBE": 0.86, "optB86b-vdW": 0.84}, {"member": "TaSi₂ (Si site)", "r²SCAN": 1.01, "PBEsol": 0.89, "RPBE": 0.86, "optB86b-vdW": 0.82}, {"member": "WSi₂ (Si site)", "note": "Its own record lists a doubt.", "r²SCAN": 0.67, "PBEsol": 0.62, "RPBE": 0.61, "optB86b-vdW": 0.57}, {"member": "IrSi (Si site)", "r²SCAN": 1.12, "PBEsol": 1.07, "RPBE": 1.06, "optB86b-vdW": 1.07}]}, {"quantity": "the activation energy at a fixed concentration of vacancies, in eV", "methods_and_checks": [{"for": ["C49 TiSi₂ (Si site)", "TiSi (Si site)", "TiSi₂ (Si site)", "CoSi₂ (Si site)", "NiSi (Si site)", "NiSi₂ (Si site)", "NbSi₂ (Si site)", "MoSi₂ (Si site)", "CsCl-type RuSi (Si site)", "RhSi (Si site)", "TaSi₂ (Si site)", "WSi₂ (Si site)", "IrSi (Si site)"], "about": "Calculated in the DFT code at 0 K, at r²SCAN's structures, which began from a learned potential's search. The other methods are single points. In compounds, activation energies were on average 51% off the measured ones, and 9 of 10 were too high. That misses our mark for the values."}, {"for": ["VSi₂ (Si site)", "CoSi (Si site)"], "about": "The other methods are single points. In compounds, activation energies were on average 51% off the measured ones, and 9 of 10 were too high. That misses our mark for the values."}], "members": [{"member": "C49 TiSi₂ (Si site)", "r²SCAN": 1.04, "PBEsol": 0.9, "RPBE": 0.85, "optB86b-vdW": 0.81}, {"member": "TiSi (Si site)", "note": "A host atom's hop limits the path, and atoms can take wrong sites well under its top. Cycles with two host atoms on wrong sites weren't tried, so the barrier is an upper bound. Its own record lists a doubt.", "r²SCAN": 3.01, "PBEsol": 2.86, "RPBE": 2.75, "optB86b-vdW": 2.8}, {"member": "TiSi₂ (Si site)", "r²SCAN": 0.4, "PBEsol": 0.5, "RPBE": 0.43, "optB86b-vdW": 0.4}, {"member": "VSi₂ (Si site)"}, {"member": "CoSi (Si site)"}, {"member": "CoSi₂ (Si site)", "note": "A host atom's hop limits the path, and atoms can take wrong sites well under its top. Cycles with two host atoms on wrong sites weren't tried, so the barrier is an upper bound. Its own record lists a doubt.", "r²SCAN": 0.82, "PBEsol": 0.57, "RPBE": 0.65, "optB86b-vdW": 0.69}, {"member": "NiSi (Si site)", "note": "A host atom's hop limits the path, and atoms can take wrong sites well under its top. Cycles with two host atoms on wrong sites weren't tried, so the barrier is an upper bound. Its own record lists a doubt.", "r²SCAN": 1.44, "PBEsol": 1.37, "RPBE": 1.34, "optB86b-vdW": 1.41}, {"member": "NiSi₂ (Si site)", "note": "A host atom's hop limits the path, and atoms can take wrong sites well under its top. Cycles with two host atoms on wrong sites weren't tried, so the barrier is an upper bound. Its own record lists a doubt.", "r²SCAN": 1.52, "PBEsol": 1.46, "RPBE": 1.37, "optB86b-vdW": 1.37}, {"member": "NbSi₂ (Si site)", "r²SCAN": 0.74, "PBEsol": 0.74, "RPBE": 0.67, "optB86b-vdW": 0.68}, {"member": "MoSi₂ (Si site)", "note": "Its own record lists a doubt.", "r²SCAN": 1.09, "PBEsol": 0.98, "RPBE": 0.92, "optB86b-vdW": 0.93}, {"member": "CsCl-type RuSi (Si site)", "note": "Its own record lists a doubt.", "r²SCAN": 2.7, "PBEsol": 2.71, "RPBE": 2.3, "optB86b-vdW": 2.39}, {"member": "RhSi (Si site)", "r²SCAN": 0.37, "PBEsol": 0.43, "RPBE": 0.36, "optB86b-vdW": 0.4}, {"member": "TaSi₂ (Si site)", "r²SCAN": 0.92, "PBEsol": 0.87, "RPBE": 0.81, "optB86b-vdW": 0.79}, {"member": "WSi₂ (Si site)", "note": "Its own record lists a doubt.", "r²SCAN": 1.05, "PBEsol": 0.89, "RPBE": 0.84, "optB86b-vdW": 0.84}, {"member": "IrSi (Si site)", "r²SCAN": 0.56, "PBEsol": 0.68, "RPBE": 0.52, "optB86b-vdW": 0.59}]}, {"quantity": "the binding energy of the lowest pair of the guest and a vacancy, positive where they attract, in eV", "methods_and_checks": [{"for": ["C49 TiSi₂ (Si site)", "TiSi (Si site)", "TiSi₂ (Si site)", "CoSi₂ (Si site)", "NiSi (Si site)", "NiSi₂ (Si site)", "NbSi₂ (Si site)", "MoSi₂ (Si site)", "CsCl-type RuSi (Si site)", "RhSi (Si site)", "TaSi₂ (Si site)", "WSi₂ (Si site)", "IrSi (Si site)"], "about": "Calculated in the DFT code at 0 K, at r²SCAN's structures, which began from a learned potential's search. The other methods are single points. In compounds, activation energies were on average 51% off the measured ones, and 9 of 10 were too high. That misses our mark for the values."}, {"for": ["VSi₂ (Si site)", "CoSi (Si site)"], "about": "The other methods are single points. In compounds, activation energies were on average 51% off the measured ones, and 9 of 10 were too high. That misses our mark for the values."}], "members": [{"member": "C49 TiSi₂ (Si site)", "r²SCAN": -0.2, "PBEsol": -0.18, "RPBE": -0.16, "optB86b-vdW": -0.16}, {"member": "TiSi (Si site)", "note": "A host atom's hop limits the path, and atoms can take wrong sites well under its top. Cycles with two host atoms on wrong sites weren't tried, so the barrier is an upper bound. Its own record lists a doubt.", "r²SCAN": 0.04, "PBEsol": 0.03, "RPBE": 0.04, "optB86b-vdW": 0.05}, {"member": "TiSi₂ (Si site)", "r²SCAN": 0.64, "PBEsol": 0.63, "RPBE": 0.6, "optB86b-vdW": 0.58}, {"member": "VSi₂ (Si site)"}, {"member": "CoSi (Si site)"}, {"member": "CoSi₂ (Si site)", "note": "A host atom's hop limits the path, and atoms can take wrong sites well under its top. Cycles with two host atoms on wrong sites weren't tried, so the barrier is an upper bound. Its own record lists a doubt.", "r²SCAN": 0.95, "PBEsol": 0.94, "RPBE": 0.84, "optB86b-vdW": 0.75}, {"member": "NiSi (Si site)", "note": "A host atom's hop limits the path, and atoms can take wrong sites well under its top. Cycles with two host atoms on wrong sites weren't tried, so the barrier is an upper bound. Its own record lists a doubt.", "r²SCAN": -0.08, "PBEsol": 0.0, "RPBE": -0.09, "optB86b-vdW": -0.06}, {"member": "NiSi₂ (Si site)", "note": "A host atom's hop limits the path, and atoms can take wrong sites well under its top. Cycles with two host atoms on wrong sites weren't tried, so the barrier is an upper bound. Its own record lists a doubt.", "r²SCAN": -0.2, "PBEsol": -0.25, "RPBE": -0.25, "optB86b-vdW": -0.27}, {"member": "NbSi₂ (Si site)", "r²SCAN": 0.27, "PBEsol": 0.17, "RPBE": 0.22, "optB86b-vdW": 0.17}, {"member": "MoSi₂ (Si site)", "note": "Its own record lists a doubt.", "PBEsol": -0.33, "RPBE": -0.27, "optB86b-vdW": -0.32}, {"member": "CsCl-type RuSi (Si site)", "note": "Its own record lists a doubt.", "r²SCAN": -0.31, "PBEsol": -0.25, "RPBE": -0.19, "optB86b-vdW": -0.19}, {"member": "RhSi (Si site)", "r²SCAN": 0.54, "PBEsol": 0.41, "RPBE": 0.49, "optB86b-vdW": 0.44}, {"member": "TaSi₂ (Si site)", "r²SCAN": 0.09, "PBEsol": 0.02, "RPBE": 0.05, "optB86b-vdW": 0.03}, {"member": "WSi₂ (Si site)", "note": "Its own record lists a doubt.", "r²SCAN": -0.37, "PBEsol": -0.27, "RPBE": -0.23, "optB86b-vdW": -0.27}, {"member": "IrSi (Si site)", "r²SCAN": 0.56, "PBEsol": 0.39, "RPBE": 0.54, "optB86b-vdW": 0.47}]}]}